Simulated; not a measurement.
{"formula": "UBr2F", "space_group": "R3m", "property": "magnetic ground state among collinear orders", "method": {"name": "r²SCAN+rVV10", "program": "dft", "known_error": "On compounds of Ce, Yb and the actinides in our tests, it told rightly whether a magnet has a net moment or is an antiferromagnet in 29 of 41, and gave moments to 30 of 43 that have no magnetic order. Its competing phases and elements may have used any of our builds. Put on one zero, their energies agreed within 0.13 meV per atom in nine of ten, but about one magnetic run in fifty ended in another state."}, "notes": ["The moments are spins alone, and a site's is that within a sphere whose radius is about 0.4 of its atom's shortest bond.", "The values with spin–orbit coupling rest on a further run, with no atom moved and the spins started along c. All the others leave it out. A small change in an actinide's spin doesn't show that the coupling matters little.", "A partly filled 5f shell has several states in r²SCAN, and a calculation can end in one that is up to 0.1 eV per atom above the lowest, with another gap and another ranking of the magnetic orders.", "The moments on uranium are the spins alone, without the orbital moment, which opposes the spin and is usually as large or larger. The real moments on uranium, and their order, may be quite different, or they may vanish.", "r²SCAN puts the filled 5f levels of uranium too high and the empty ones too low, so the real gap may be much wider than r²SCAN's, as it was by 1.5 to 2 eV in our tests of three dioxides.", "With spin–orbit coupling a gap in r²SCAN+rVV10 is usually too narrow, so it needn't be nearer the real one than the gap without."], "caution": "Some of these results are doubtful; see the notes after them.", "structure": {"cell": {"a": 4.177, "c": 20.87}, "sites": [["U", "3a", 0, 0, 0], ["Br", "3a", 0, 0, 0.2401], ["Br", "3a", 0, 0, 0.4265], ["F", "3a", 0, 0, 0.6666]], "relaxed_in": "r²SCAN+rVV10", "starting_structure": "a calculated one from the Alexandria database"}, "values": {"magnetic_order": "ferromagnetic", "kind_of_order_is_decided_in_this_method": false, "net_moment_μB_per_formula_unit": 3.0, "magnetisation_T": 0.33, "site_moments_μB": {"U": 2.51}, "with_spin_orbit": {"sizes_of_spin_moments_μB": {"U": 2.39}, "net_spin_moment_μB_per_formula_unit": 2.89}, "without_it_on_the_same_k_points": {"sizes_of_spin_moments_μB": {"U": 2.5}, "net_spin_moment_μB_per_formula_unit": 3.0}, "list_of_orders_from_another_structure_or_filling": [{"order": "spins opposed in 2/3 of the U–U pairs at 4.17 Å, 1/3 at 7.23 Å and 1/3 at 7.36 Å", "energy_meV_per_magnetic_atom": -369}, {"order": "spins opposed in 2/3 of the U–U pairs at 4.17 Å, 2/3 at 7.23 Å and 1/3 at 7.36 Å", "energy_meV_per_magnetic_atom": -367}, {"order": "spins opposed in 2/3 of the U–U pairs at 4.17 Å, 2/3 at 7.23 Å and 2/3 at 7.36 Å", "energy_meV_per_magnetic_atom": -367}, {"order": "parallel spins", "energy_meV_per_magnetic_atom": 0}]}, "ground_state": {"method": "r²SCAN+rVV10", "program": "dft", "energy_above_hull_meV_per_atom": 0}, "notes_on_the_results": {"notes": ["By their coarse meshes of k-points, the list's energies can be several meV off.", "The magnetic order is undecided, since the lowest states are too close to rank with confidence. One of them has opposed spins and no net moment, and the values are for another.", "This is the lowest state found from 14 collinear starts. The list's distances and energies, per U, are from rougher runs with fewer k-points, on the structure to which parallel spins first relaxed. With the two compared states relaxed and with the full k-points, the best other state lies 0.3 meV per U higher. The gap depends on the order: in r²SCAN+rVV10 and on the same k-points, another state, with opposed spins and no net moment, has a gap that is 0.31 eV wider. The list leaves out further states, from +0.4 up. In the list, the state at 0 is a metal.", "Parallel spins gain 399 meV per U on leaving the crystal's symmetry, under which the electrons share a degenerate level's orbitals equally. That comes from filling some of those orbitals rather than others, together with the distortion, and mostly from the filling if the atoms hardly move.", "Spin–orbit coupling, which the search of orders leaves out, splits an f shell's levels by itself, so the real crystal may gain nothing by distorting.", "A distortion to a lower symmetry shifts atoms by up to 0.02 Å, which is averaged out in the structure that is given.", "The list is from before parallel spins gained 399 meV per U, so its differences hold much of that gain, and aren't couplings of the spins."]}}